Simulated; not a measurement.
{"formula": "Ti2Pd9Bi", "space_group": "P4/mmm", "property": "electric field gradients and quadrupole couplings", "method": {"name": "r²SCAN", "program": "our DFT code", "known_error": "In our tests on 74 crystals, 83 quadrupole couplings of various elements lay typically 10% from the measured ones, and within 25% four times in five, though small ones can be far off."}, "notes": ["The gradients are for atoms at rest. Vzz is the tensor's principal value of largest size. A coupling is the size of eQVzz/h, for the isotope's tabulated quadrupole moment Q (Stone, IAEA, INDC(NDS)-0833, 2021, and for Bi arXiv:2503.19488). A site's number counts its element's sites in the structure's order. The gradients are calculated with harder PAW data than usual, which can change the gradients at elements other than Bi by about a tenth.", "Spin–orbit coupling is left out, which can move the gradients at and beside Bi. In our tests it moved some heavy elements' by next to nothing, and Bi's in Bi₂Se₃ by over half."], "caution": "Some of these results are doubtful; see the notes after them.", "values": {"sites": {"Ti": {"Vzz_1e21_V_per_m2": -0.3, "asymmetry": 0.0, "isotope": "49Ti", "quadrupole_coupling_size_MHz": 1.78, "highest_NQR_line_MHz": 0.381}, "Pd1": {"Vzz_1e21_V_per_m2": -8.47, "asymmetry": 0.0, "isotope": "105Pd", "quadrupole_coupling_size_MHz": 135, "highest_NQR_line_MHz": 40.5}, "Pd2": {"Vzz_1e21_V_per_m2": -7.97, "asymmetry": 0.08, "isotope": "105Pd", "quadrupole_coupling_size_MHz": 127, "highest_NQR_line_MHz": 38.1}, "Pd3": {"Vzz_1e21_V_per_m2": -8.22, "asymmetry": 0.0, "isotope": "105Pd", "quadrupole_coupling_size_MHz": 131, "highest_NQR_line_MHz": 39.4}, "Pd4": {"Vzz_1e21_V_per_m2": -9.17, "asymmetry": 0.25, "isotope": "105Pd", "quadrupole_coupling_size_MHz": 146, "highest_NQR_line_MHz": 43.4}, "Bi": {"Vzz_1e21_V_per_m2": 8.39, "asymmetry": 0.0, "Vzz_axis": "along c", "isotope": "209Bi", "quadrupole_coupling_size_MHz": 85.6, "highest_NQR_line_MHz": 14.3}}}, "structure": {"cell": {"a": 3.957, "c": 11.952}, "sites": [["Ti", "2g", 0, 0, 0.3391], ["Pd", "1c", 0.5, 0.5, 0], ["Pd", "2e", 0, 0.5, 0.5], ["Pd", "2h", 0.5, 0.5, 0.3405], ["Pd", "4i", 0, 0.5, 0.1838], ["Bi", "1a", 0, 0, 0]], "relaxed_in": "r²SCAN", "starting_structure": "a calculated one from the Alexandria database"}, "ground_state": {"method": "r²SCAN", "program": "our DFT code", "energy_above_hull_meV_per_atom": 13, "magnetic_order": "none"}, "notes_on_the_results": {"notes": ["At Bi, a coarser mesh of k-points changes the gradient by 12%.", "By Löwdin's projections, Bi's p orbital along the axis of Vzz holds 1.08 electrons, and the two across it 1.05 each on average. These counts move charge from anions to cations, so they compare only between sites with like neighbours, and to about 0.03 electron. In our tests an imbalance of under 0.2 electron followed the gradient poorly.", "The gradient at Pd1, Pd2, Pd3 and Pd4 is what is left of large parts that cancel. In our repeats of gradients over 0.3 × 10²¹ V/m² that passed our other checks, our DFT code's and VASP's sizes differed by over a quarter at 3 of 36 sites of Pd and 12 of 55 of Pt.", "At Ti, Pd1, Pd2, Pd3 and Pd4, a coarser mesh of k-points may change the gradient by up to a quarter, or by 0.04 × 10²¹ V/m² where it is small."]}, "run_times": {"this_property": ["Our DFT code, r²SCAN single point with electric field gradients (12 atoms, 1,014 k-points, 800 eV cutoff): 42 s on 16 vCPUs (AMD EPYC).", "Our DFT code, r²SCAN single point with electric field gradients (12 atoms, 486 k-points, 800 eV cutoff): 79 s on 4 vCPUs (AMD EPYC).", "Our DFT code, r²SCAN single point (12 atoms, 486 k-points): 24 s on 4 vCPUs (AMD EPYC).", "Together these used 18 vCPU-minutes."]}}